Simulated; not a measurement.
{"formula": "BaLaBi2Se6", "space_group": "P2_1/c", "property": "spin–orbit splittings at the band edges", "method": {"name": "r²SCAN with spin–orbit coupling", "program": "dft", "known_error": "In our tests on 11 semiconductors with no atom heavier than tellurium, r²SCAN's split-off energies were typically 5% under the measured ones (in Carrier and Wei, arXiv:cond-mat/0403409), while its gaps are usually too narrow, and its spin splittings have had only one test against measurement (Sakano et al., arXiv:1205.3005)."}, "notes": ["The bands, and so the gap, were made self-consistent with spin–orbit coupling, with no atom moved.", "The crystal has an inversion, which with time reversal keeps every level twofold, so no band's spins are split.", "Coordinates of k are in the reciprocal axes of the conventional cell.", "The remaining notes are on the crystal's structure and ground state.", "Without spin–orbit coupling, the gap in r²SCAN+rVV10 of a compound of Pb, Bi or Po can be far wider than the real one, as it is in PbTe and Bi₂Te₃.", "With spin–orbit coupling a gap in r²SCAN+rVV10 is usually too narrow, so it needn't be nearer the real one than the gap without."], "caution": "Some of these results are doubtful; see the notes after them.", "structure": {"cell": {"a": 4.339, "b": 15.377, "c": 17.187, "beta": 92.87}, "sites": [["Ba", "4e", 0.2469, 0.2144, 0.3304], ["La", "4e", 0.2126, 0.1272, 0.5926], ["Bi", "4e", 0.2339, 0.6235, 0.4702], ["Bi", "4e", 0.2621, 0.5194, 0.701], ["Se", "4e", 0.1809, 0.5396, 0.2006], ["Se", "4e", 0.2116, 0.0802, 0.9104], ["Se", "4e", 0.2602, 0.1672, 0.1318], ["Se", "4e", 0.2624, 0.7088, 0.021], ["Se", "4e", 0.2708, 0.6749, 0.7818], ["Se", "4e", 0.3233, 0.0139, 0.4438]], "relaxed_in": "r²SCAN+rVV10", "starting_structure": "a guess, made by putting other elements into another crystal's structure, and relaxing or resizing it with learned potentials"}, "values": {"r²SCAN_gap_without_the_coupling_eV": 0.57, "r²SCAN_gap_with_the_coupling_eV": 0.3, "valence_top_at": "near k = (0.5, 0.33, 0)", "conduction_bottom_at": "near k = (0.01, 0, 0.33)", "valence_spin_splitting_meV": 0, "valence_spin_splitting_coefficient_α_eV_Å": 0, "conduction_spin_splitting_meV": 0, "conduction_spin_splitting_coefficient_α_eV_Å": 0}, "ground_state": {"method": "r²SCAN+rVV10", "program": "dft", "energy_above_hull_meV_per_atom": 0, "magnetic_order": "none"}, "notes_on_the_results": {"notes": ["In so narrow a gap the coupling may have inverted the bands, which this calculation doesn't check.", "Without the coupling, neither edge is a threefold level that lies clear of the other bands, so no split-off energy is given.", "The remaining notes are on the crystal's structure and ground state.", "The ground state's band edges weren't searched for again with spin–orbit coupling, so its gap with that may be too wide."]}, "run_times": {"this_property": ["r²SCAN single point (40 atoms, 8 k-points): 37 s on 4 vCPUs (Intel Xeon).", "r²SCAN single point (40 atoms, 40 k-points): 44 s on 16 vCPUs (Intel Xeon).", "r²SCAN single point with band energies, 4 runs (40 atoms, 24 k-points): from 29 s (bands at 10 k-points) to 2.4 min (bands at 75 k-points) on 16 vCPUs, summing to 5.0 min.", "r²SCAN+SOC single point with band energies (40 atoms, 12 k-points, with a search for the band edges over many further k-points): 4.5 min on 16 vCPUs (Intel Xeon).", "Together these used 2.8 vCPU-hours."]}}